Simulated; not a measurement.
{"formula": "Na2NiO2", "space_group": "Cmc2_1", "property": "Seebeck coefficient against doping and temperature", "of": {"carriers": "electrons"}, "method": {"name": "Boltzmann equation at a constant relaxation time, on r²SCAN+U's bands with spin–orbit coupling", "program": "The DFT code and BoltzTraP2 26.3.1", "known_error": "In our only tests with gaps over 1 eV in r²SCAN, on three oxides and TiCoSb, whose gaps reach 2.2 eV, it fell short of all 14 measured coefficients, typically by a third. Our checks add no k-points between the lines that a note describes, so a value can occasionally be off by several times what they show, above all where many bands cross near an edge, as in a supercell."}, "notes": ["Each mass is that of one parabolic band with as many electrons and the same conductivity or Seebeck coefficient.", "While one sign of carrier conducts, the coefficient depends on how the relaxation time changes with energy, and not on its length. The second set of values has scattering in proportion to the density of states, which in doped crystals missed measurements by more, nearly always falling short, and sometimes had the wrong sign.", "Doping only moves the Fermi level in the static crystal's bands, which is crude at 10²¹ per cm³. Phonon drag and polarons are left out, and whether the crystal can be so doped or so heated isn't calculated.", "The remaining notes are on the crystal's structure and ground state.", "In a compound of low-spin Fe, Co or Ni without moments, the gap in r²SCAN+U can be too wide as well as too narrow."], "caution": "Some of these results are doubtful; see the notes after them.", "structure": {"cell": {"a": 2.811, "b": 10.034, "c": 8.233}, "sites": [["Na", "4a", 0, 0.1041, 0], ["Na", "4a", 0, 0.3501, 0.1781], ["Ni", "4a", 0, 0.3785, 0.8459], ["O", "4a", 0, 0.0199, 0.2578], ["O", "4a", 0, 0.2212, 0.4406]], "relaxed_in": "r²SCAN+U (U = 2.4 eV on Ni)", "starting_structure": "a measured one from the Crystallography Open Database"}, "values": {"net_doping_per_cm3": [1e+18, 1e+19, 1e+20, 1e+21], "seebeck_coefficient_microvolt_per_K": {"300 K": [-781, -582, -384, -189], "600 K": [-838, -640, -441, -243], "900 K": [-865, -666, -468, -269]}, "seebeck_coefficient_with_scattering_by_density_of_states_microvolt_per_K": {"300 K": [-763, -565, -367, -176], "600 K": [-831, -633, -434, -238], "900 K": [-868, -670, -471, -274]}, "seebeck_coefficient_by_axis_microvolt_per_K": {"a": {"300 K": [-783, -585, -387, -192], "600 K": [-843, -644, -446, -248], "900 K": [-870, -671, -473, -274]}, "b": {"300 K": [-757, -559, -361, -164], "600 K": [-799, -601, -402, -201], "900 K": [-818, -620, -421, -220]}, "c": {"300 K": [-777, -579, -380, -181], "600 K": [-812, -613, -415, -213], "900 K": [-827, -628, -430, -228]}}, "conductivity_over_relaxation_time_1e18_per_ohm_m_s": {"300 K": [0.012, 0.12, 1.2, 12], "600 K": [0.011, 0.11, 1.1, 10], "900 K": [0.0095, 0.095, 0.95, 9.3]}, "conductivity_over_relaxation_time_by_axis_1e18_per_ohm_m_s": {"a": {"300 K": [0.031, 0.31, 3.1, 30], "600 K": [0.028, 0.28, 2.8, 28], "900 K": [0.026, 0.26, 2.6, 25]}, "b": {"300 K": [0.0033, 0.033, 0.32, 3.0], "600 K": [0.0023, 0.023, 0.23, 2.1], "900 K": [0.0017, 0.017, 0.16, 1.5]}, "c": {"300 K": [0.0018, 0.018, 0.18, 1.8], "600 K": [0.0015, 0.015, 0.15, 1.4], "900 K": [0.0011, 0.011, 0.11, 1.1]}}, "fermi_level_above_the_conduction_band_bottom_eV": {"300 K": [-0.18, -0.12, -0.06, 0.01], "600 K": [-0.4, -0.28, -0.16, -0.03], "900 K": [-0.64, -0.46, -0.28, -0.09]}, "conductivity_mass_in_electron_masses": {"300 K": [2.4, 2.4, 2.4, 2.4], "600 K": [2.6, 2.6, 2.6, 2.7], "900 K": [3.0, 3.0, 3.0, 3.0]}, "seebeck_mass_in_electron_masses": {"300 K": [9.2, 9.2, 9.2, 8.7], "600 K": [7.2, 7.2, 7.2, 6.9], "900 K": [5.9, 5.9, 5.9, 5.7]}, "highest_power_factor_over_relaxation_time_1e10_W_per_m_K2_s": {"300 K": 41, "600 K": 62, "900 K": 68}, "doping_at_that_power_factor_per_cm3": {"300 K": 1e+21, "600 K": 1e+21, "900 K": 1e+21}, "seebeck_coefficient_at_that_power_factor_microvolt_per_K": {"300 K": -189, "600 K": -243, "900 K": -269}, "gap_of_these_bands_eV": 2.32}, "ground_state": {"method": "r²SCAN+U", "program": "dft", "energy_above_hull_meV_per_atom": 0, "magnetic_order": "none"}, "notes_on_the_results": {"notes": ["Those differ slightly, which adds to the error of any difference between the runs, and can by itself fail a check.", "The bands have a gap of 2.32 eV, against a gap of 2.32 eV without spin–orbit coupling.", "Within 0.3 eV of their bottom, the conduction bands have minima at a point near k = (0.26, 0.65, 0) (2 valleys) and at a point near k = (0.26, 1, 0.5) (2 valleys, 0.02 eV higher). Here k is in the reciprocal axes of the conventional cell. Valleys with a barrier of under 15 meV between them count as one. Where two bands cross, the interpolation can make the crossing look like a valley.", "The sums count the calculated bands' states within 1.2 eV of the band edges, with BoltzTraP2's limit on the Fermi function's argument (fd._FD_XMAX) set to 60. For the second set, our script finds the mean squared velocity at each energy in bins of 0.005 meV, on up to eight randomly shifted k-meshes.", "BoltzTraP2 interpolated the bands from 828 k-points that symmetry leaves distinct, and misses further points near the edges by about 1 meV. The crystal's lattice planes lie up to 8.2 Å apart, so each k-point near a band edge was put on a line of 16 across the zone, at right angles to those planes. As a check, the sums were repeated with lines of half as many, and with a Fourier series that is smoother from one line to the next, each time with other random shifts. That changes the given tables of Seebeck coefficients and conductivities by 4% or less, with a coefficient's size taken as at least 86 μV/K and at most 500.", "The values without an axis are for grains of all orientations side by side. It can conduct under 5% as well along c as it does at best, so the coefficient there is of little use.", "The highest power factor is sought among the dopings of 10¹⁷ to 10²¹ per cm³ that give the coefficient the carriers' own sign, and leave the Fermi level within 0.5 eV of the gap. At 300, 600 and 900 K it is still rising at one of those limits."]}, "run_times": {"this_property": ["r²SCAN+U+SOC single point with band energies, 2 runs (10 atoms, 96 k-points): 27 s (bands at 88 k-points) and 58 s (bands at 291 k-points) on 16 vCPUs (Intel Xeon).", "r²SCAN+U+SOC single point with band energies, 2 runs (10 atoms, 96 k-points): 5.0 min (bands at 247 k-points) and 13 min (bands at 248 k-points) on 4 vCPUs (Intel Xeon).", "BoltzTraP2, band interpolation and Boltzmann transport, 3 runs (10 atoms, 18 bands): from 33 s (427 irreducible k-points) to 52 s (828 irreducible k-points) on 4 vCPUs (AMD EPYC), summing to 2.2 min.", "BoltzTraP2, band interpolation and search for valleys (10 atoms, 18 bands, 339 irreducible k-points): 2 s on 4 vCPUs (AMD EPYC).", "Together these used 1.7 vCPU-hours."]}}